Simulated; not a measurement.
{"film": "amorphous In–Ga–Sn–Zn oxide (In:Ga:Sn:Zn = 2:1:1:2)", "defect": "one added H", "series": "Added H atoms in amorphous In–Ga–Sn–Zn oxide (In:Ga:Sn:Zn = 2:1:1:2), from site to site", "method": "Plane-wave PAW DFT in our DFT code, at the one k-point (¼, ¼, ¼) and at the film's own fixed lattice. r²SCAN found the structures, with the middle of a smooth cutoff at 330 eV in the searches and then at 540 eV. HSE06, DD-PBE0 and HISS are single points at those structures, at 510 eV. DD-PBE0 has 1/ε∞ = 0.259 of exact exchange, by the film's calculated ε∞, and HISS is a double range-separated hybrid. An even number of electrons was relaxed without spin, and then tested for a lower magnetic state in r²SCAN, but in the hybrids only at saddles with a narrow gap. \"HSE06, relaxed\" is no single point, but has each structure converged again in HSE06. At each charge DFT relaxed starting structures about the site, and for a full shell that stayed there a learned potential proposed more. The lowest form at the site was taken, which needn't be the lowest in the cell. Where hops were searched, it then settled, step by step, into any lower minimum that it reaches with its electrons kept, either over less than 0.2 eV or, if that minimum is no hop away, by a way no higher than its lowest hop. Values are for the settled form unless they say otherwise. H was searched throughout one sphere, of radius 3.5 Å about an O, so its forms lie at different places. At +1 it's a hydroxyl. At −1 it was searched as H⁻ on metal, and separately as a hydroxyl beside two electrons that metals trap within 4.2 Å of the H, and a level takes the lower of those in each method unless it says otherwise. That second search mostly began by drawing two metals together as the O between them made way, or by making room for a lone pair on any Sn, Sb or Ge. It had no learned potential, hops or settling, so how fast its form arises is unknown, and charge 0 wasn't started from it. A formation energy has the Fermi level at the conduction edge, counts O from ½O₂ and H from ½H₂ at rest, and has Kumagai and Oba's correction for a charge's images. A level (q/q′) is the Fermi level at which those charges tie. Levels are counted from the same method's conduction edge in the perfect cell, with its atoms at rest, so a negative one is in the gap and a positive one in the band. That edge is at Γ, from a 2×2×2 mesh. Electrons that spread over more than a quarter of the atoms are the band's, and give no value. Atoms' shares and charges, lengths and harmonic wavenumbers are r²SCAN's. A free energy adds the ideal gas and three modes for each atom that comes or goes, and no other change in the film's vibrations or edges. To see whether the glass itself had relaxed, each full shell's form was undone, with any missing O put back in the best of up to 25 holes. A form one hop away wasn't, and may include such a gain. It's the end of one of the lowest few hops, and others may end lower. A metal counts as bonded to O and to H within 2.65 and 2.45 Å for In, 2.35 and 2.2 Å for Ga, 2.6 and 2.35 Å for Sn and 2.5 and 2.25 Å for Zn. A bond to O is broken or made if it passes that by 0.15 Å on both sides. Coordinates are in Å from the O, the vacant site, the H or the middle of two H.", "film's_making": "The film is modelled by 6 cubic and periodic cells of 145 atoms, with no surface and no hydrogen of their own. They're fully oxidised (In at +3, Ga at +3, Sn at +4, Zn at +2), so no cation dopes them, and they have no carriers. A learned potential cooled each from a melt, at 30 K/ps from 1,900 to 700 K, at no pressure. Its cations began mixed at random, and cells so small can't show whether they would separate. 1 more of this film's cells was dropped for beginning to crystallise. r²SCAN relaxed the cells to zero pressure, though a cube keeps a shear stress, mostly of 1 to 2 GPa, and aged them: it put a vacancy (neutral, and +2) or a proton at each O, or a hydride beside each metal atom, relaxed, undid that and relaxed again, and kept forms that were over 0.04 eV lower with no O–O or metal–metal bond. A wider search can still find lower ones. A sputtered or ALD film isn't made so, and its structure may differ.", "known_errors": "A random sample of defects was repeated, across some tens of amorphous oxides of In or Sn with various other cations. At the same structures, 34 r²SCAN levels differed in VASP by 0.03 eV, and 70 formation energies by 0.05 (root mean squares; 2 and 4% of the gap). From each method's conduction edge, 136 levels lay on average 0.53 eV higher in r²SCAN than in the RPA with G₀W₀'s edge, and 0.38 higher in HSE06 (20 and 14% of G₀W₀'s gap). DD-PBE0's and HISS's differed from the RPA's by 2 and 4% of it (root mean squares), though their gaps are 19 and 23% wider. None of those was a one-electron level, or that of a hydroxyl's own search. At 16 sites in ten oxides with other cations than In, Ga and Zn, about 50% more starts were added to r²SCAN's search for a hydroxyl at −1. Fourteen kept their energy within 0.05 eV. One came out 0.09 eV higher, and one 0.74 lower, which lowers its level by about a third of r²SCAN's gap. The following tests are of the same methods in amorphous In–Ga–Zn oxides. At 34 sites r²SCAN's search was repeated with twice the effort and another seed. Of their 60 forms, 49 kept their energy within 0.05 eV. Seven came out lower, by up to 0.4 eV (about 30% of r²SCAN's gap), and four higher, by up to 0.75. Forms in five compositions were relaxed again in cells eight times as large, in r²SCAN at the lower cutoff and with no new search. Some bare vacancies then gave their electrons to the band, and fell by 0.4 to 1.5 eV (30% of r²SCAN's gap or more), so the small cell can hold forms that a film wouldn't. They were all three neutral ones whose filled level lay within 0.3 eV of the conduction edge, three of 13 from there to 0.7, and seven of nine at +1 within 0.6, but none of 13 deeper forms. With electrons kept at the defect, 39 levels moved by 0.05 eV (root mean square; 4% of that gap), and 81 formation energies by 0.06, but 20 others, in which more than five atoms move over 0.5 Å, by 0.18 (15%). Those tests were made before the hydroxyl was searched at −1. With about twice the starts its energy stayed within 0.05 eV at 17 of 24 sites, fell at six, by up to 0.3 eV (about 25% of r²SCAN's gap), and rose at one, by 0.4. A site then also starts from the whole cell's other minima, which lowered about one in eight, by a median of 0.3 eV and up to 1.2. Others may be missed by as much. In cells eight times as large, 20 forms with two electrons trapped beside one H were relaxed again too. Five of the nine whose filled level lay over r²SCAN's conduction edge or within 0.3 eV of it gave them to the band, but none of 11 deeper ones. With their electrons kept, their levels moved by 0.05 eV (root mean square; 3% of r²SCAN's gap). With the hydroxyl, 13 r²SCAN levels differed in VASP by 0.02 eV (2% of the gap), and 11 lay on average 0.57 eV over the RPA's, HSE06's 0.36 over, DD-PBE0's 0.04 under and HISS's 0.06 over (19, 12, 1 and 2% of G₀W₀'s gap). The correction for images puts its whole charge at the H, which by a model of two point charges lowers its level by about 0.02 eV.", "lab_check": "Nothing that this method gives for defects in this film has been checked against measurements. Against six measured amorphous oxides with Sn or Mg, HSE06's gaps were on average 31% too narrow, and HISS's and DD-PBE0's 12 and 15% off (root mean squares). What follows is of the same method in oxides of In, Ga and Zn alone. We found no measured thermodynamic level or formation energy of this defect in an amorphous film, so those and their trends with composition are unchecked. r²SCAN and HSE06 make H a shallow donor in crystalline ZnO, In₂O₃ and β-Ga₂O₃, as H or muonium is observed to be, while DD-PBE0 and HISS put its (+1/−1) level 0.3 eV under β-Ga₂O₃'s conduction edge. In dense amorphous InGaZnO₄ each method makes the lowest H⁺ stabler than the lowest H⁻ up to the conduction edge, in all eight cells, and in HSE06 no neutral atom was stable at any of 58 sites, as measured carriers and muons imply. A hydroxyl beside two trapped electrons, which was searched after that check, is stabler than the cell's lowest H⁺ at the edge in one of them in DD-PBE0 and HISS, and in none in r²SCAN or HSE06. With no bar set, H⁻'s filled level there (at the 50 or so sites where it stood out from the valence band) was on average 27% shallower in HSE06 than a measured state that grows with H but may be OH's, and 3 to 6% deeper in HISS and DD-PBE0. Five of hydrogen's harmonic wavenumbers in crystalline ZnO and In₂O₃ were 5.3% from measured ones in r²SCAN (root mean square, with the stretches' anharmonicity taken out), which just misses our bar of 5%. HSE06's gap of amorphous InGaZnO₄ is 21% under measured ones, and DD-PBE0's and HISS's are 8 to 9% over.", "cell": {"atoms": "In20 Ga10 Sn10 Zn20 O85", "side_Å": 12.18, "film's_density_g/cm³": 6.36}, "site": "cell 4, site 74, an O that was chosen at random, apart from its cell's others", "cell's_gap_eV": {"r²SCAN": 1.27, "HSE06": 2.37, "DD-PBE0": 3.15, "HISS": 3.29, "HSE06, relaxed": 2.43}, "calculated_static_permittivity_in_the_correction": 14.9, "charges": [{"charge": "+1", "starting_structures": "60, of which 6 went to another place or bonding", "hydrogen_is": "a hydroxyl", "hydrogen": [{"nearest_O_Å": 0.988, "next_O_Å": 1.8, "between_those_O_Å": 2.76, "nearest_O's_metals": "Zn at 2.00 Å (4 O), Zn at 2.10 Å (4 O), Zn at 2.18 Å (5 O)", "Bader_charge_e": 0.61}], "from_the_chosen_site_Å": 3.09, "film's_change": {"furthest_move": "Zn by 0.84 Å", "move_over_0.5_Å": "1 Zn", "bonds_broken": "1 In–O and 1 Zn–O", "bonds_made": "1 Zn–O"}, "atoms_within_3.5_Å_xyz": "H 0.00 0.00 0.00; O 0.79 0.58 0.11; O -1.07 -1.35 -0.55; Zn 0.23 2.27 -0.80; Zn 0.58 -2.38 0.05; Zn 2.29 -0.31 -1.19; Zn 1.26 0.87 2.14; O -2.50 1.76 0.04; O -0.42 -2.48 1.77; O 2.51 -1.85 0.09; O 1.19 -1.30 -2.60; In -1.42 -1.15 -2.60; Sn -2.57 -1.79 0.78; Zn -2.19 1.53 1.93; O -0.44 1.74 2.78; O -2.53 -0.37 2.17", "H's_wavenumbers_cm⁻¹": [3288, 1066, 957], "formation_energy_eV": {"r²SCAN": -1.34, "HSE06": -1.22, "DD-PBE0": -0.88, "HISS": -0.87, "HSE06, relaxed": -1.18}, "of_which_the_images'_correction_in_r²SCAN_eV": 0.1, "to_add_for_a_free_energy_eV": {"for its H, against 0.05 bar of H₂": {"100 °C": 0.45, "250 °C": 0.57}}}, {"charge": "0", "searched_without": "any start from the hydroxyl beside trapped electrons, which with one electron may be a form too, and the lowest", "starting_structures": "2, of which 2 gave electrons to the conduction band", "no_form": "r²SCAN found none here, and the hybrids weren't tried."}, {"charge": "−1", "searched_as": "H⁻ on metal", "starting_structures": "45, of which 14 gave electrons to the conduction band and 2 went to another place or bonding", "hydrogen_is": "H on metal", "hydrogen": [{"nearest_O_Å": 2.539, "its_metals": "In at 1.75 Å (5 O)", "Bader_charge_e": -0.39}], "from_the_chosen_site_Å": 3.19, "film's_change": {"furthest_move": "O by 1.60 Å", "move_over_0.5_Å": "2 O and 1 Zn", "bonds_broken": "1 In–O and 1 Zn–O", "bonds_made": "1 Sn–O and 2 Zn–O"}, "atoms_within_3.5_Å_xyz": "H 0.00 0.00 0.00; In -1.66 -0.57 -0.02; O 2.48 -0.08 0.52; O -1.07 -1.50 -1.95; O -0.63 2.39 1.11; Ga 2.41 0.70 -1.10; O -1.55 -0.02 2.34; In -0.78 2.57 -0.95; O -2.49 1.16 -1.18; O 1.42 -2.70 -0.69; In 2.10 -2.04 1.14; O 1.75 2.43 -0.98; O -1.46 -2.82 0.36; O -0.12 1.63 -2.76; Zn 1.16 2.33 1.92; O 2.01 -0.43 -2.51; Ga -0.05 -0.43 3.35; In 0.05 -0.42 -3.42", "H's_wavenumbers_cm⁻¹": [1675, 712, 485], "highest_filled_Kohn–Sham_level_with_over_8%_on_H,_where_near_or_over_the_valence_edge_eV": {"r²SCAN": -1.18, "HSE06": -2.04, "DD-PBE0": -2.81, "HISS": -2.87, "HSE06, relaxed": -2.12}, "formation_energy_eV": {"r²SCAN": 1.26, "HSE06": 0.97, "DD-PBE0": 0.6, "HISS": 0.29, "HSE06, relaxed": 0.93}, "of_which_the_images'_correction_in_r²SCAN_eV": 0.12, "to_add_for_a_free_energy_eV": {"for its H, against 0.05 bar of H₂": {"100 °C": 0.29}}}, {"charge": "−1", "searched_as": "a hydroxyl beside two trapped electrons", "starting_structures": "105, of which 73 gave electrons to the conduction band, 7 went to another place or bonding and 5 trapped their charge elsewhere in the film. The structure given was relaxed from a minimum of another search in this cell", "hydrogen_is": "a hydroxyl", "hydrogen": [{"nearest_O_Å": 0.994, "next_O_Å": 1.6, "between_those_O_Å": 2.55, "nearest_O's_metals": "Ga at 1.94 Å (5 O), In at 2.31 Å (6 O)", "Bader_charge_e": 0.61}], "trapped_electrons": {"of_the_highest_filled_level": "In with 4 O has 18% (and gains 0.58 e), In with 5 O has 12% (and gains 0.36 e)", "closest_of_those_metals": "In–In at 2.79 Å, against 3.10 in the perfect film"}, "from_the_chosen_site_Å": 1.44, "film's_change": {"furthest_move": "O by 1.14 Å", "move_over_0.5_Å": "3 O, 1 In and 1 Zn", "bonds_broken": "3 In–O and 3 Zn–O", "bonds_made": "1 In–O and 1 Ga–O"}, "atoms_within_3.5_Å_xyz": "H 0.00 0.00 0.00; O -0.99 -0.13 0.01; O 1.39 0.73 -0.34; Zn -0.13 1.41 2.03; Ga -1.52 -2.00 -0.01; In -1.61 0.28 -2.17; O 0.01 -2.65 0.92; In 2.11 -0.70 -1.73; In 0.85 2.66 -0.60; O -0.01 -0.44 2.84; O 0.17 -0.55 -2.96; Zn 2.85 0.84 0.95; O -0.59 2.38 -2.20; O 1.54 2.26 1.98; O -2.91 -1.25 -1.21; O -1.01 3.23 0.53; Sn 1.30 -2.03 2.47", "H's_wavenumbers_cm⁻¹": [3096, 1086, 982], "trapped_electrons'_Kohn–Sham_level_eV": {"r²SCAN": 0.26, "HSE06": -0.15, "DD-PBE0": -0.83, "HISS": -0.5, "HSE06, relaxed": -0.47}, "formation_energy_eV": {"r²SCAN": 0.75, "HSE06": 0.36, "DD-PBE0": 0.03, "HISS": -0.08, "HSE06, relaxed": 0.28}, "of_which_the_images'_correction_in_r²SCAN_eV": 0.09, "to_add_for_a_free_energy_eV": {"for its H, against 0.05 bar of H₂": {"100 °C": 0.44}}, "relaxed_at_+1,_in_r²SCAN_at_the_lower_cutoff": {"over_the_form_given_at_+1_eV": 0.53, "film's_furthest_atom_from_its_first_place_Å": 0.73}}], "level_(+1/−1)_from_the_conduction_edge_eV": {"r²SCAN": 1.05, "HSE06": 0.79, "DD-PBE0": 0.45, "HISS": 0.39, "HSE06, relaxed": 0.73}, "that_level_with_each_form_at_−1_eV": {"searched as H⁻ on metal": {"r²SCAN": 1.3, "HSE06": 1.09, "DD-PBE0": 0.74, "HISS": 0.58, "HSE06, relaxed": 1.05}, "searched as a hydroxyl beside two trapped electrons": {"r²SCAN": 1.05, "HSE06": 0.79, "DD-PBE0": 0.45, "HISS": 0.39, "HSE06, relaxed": 0.73}}, "stable_charge_at_the_conduction_edge,_before_any_hop": {"r²SCAN": "+1", "HSE06": "+1", "DD-PBE0": "+1", "HISS": "+1", "HSE06, relaxed": "+1"}, "those_methods_agree_on_it": true, "notes": ["In the first form at −1, the film doesn't go back once the defect is undone, but in r²SCAN stays 0.35 eV over where it began.", "In the second form at −1, in r²SCAN and HSE06, the highest filled level lies over the conduction edge or within 0.3 eV of it, so in a larger cell the band may take its electrons."], "note_on_the_runs": "A run of rough relaxations has up to four, with the time of all and the steps of the longest.", "run_times": ["rough r²SCAN relaxations of a search, in our DFT code, 63 runs (145 to 146 atoms): 84 to 1,547 s each on 4 vCPUs (AMD EPYC, Intel Xeon).", "relaxations with a learned potential, and not DFT, 2 runs (146 atoms): 6 to 7 s each on one shared H100.", "r²SCAN relaxation and single point, in our DFT code, 6 runs (145 to 146 atoms): 155 to 860 s each on 8 vCPUs (AMD EPYC, Intel Xeon).", "single points in HSE06, DD-PBE0, HISS, with the search for lower states, in our DFT code, 4 runs (145 to 146 atoms): 48 to 96 s each on one H100.", "HSE06 relaxation and single point, in our DFT code, 4 runs (145 to 146 atoms): 22 to 34 s each on one H100.", "r²SCAN force constants by finite differences, in our DFT code, 3 runs (146 atoms): 232 to 367 s each on 8 vCPUs (AMD EPYC, Intel Xeon).", "the molecule H₂ in each method, in our DFT code (2 atoms): 61 s on one H200.", "single points in r²SCAN, HSE06, DD-PBE0, HISS, with the search for lower states, in our DFT code (145 atoms): 113 s on one H100.", "single points in HSE06, with the search for lower states, in our DFT code (145 atoms): 35 s on one H100."]}